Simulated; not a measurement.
{"formula": "InNbS2", "space_group": "P-6m2", "property": "electron–phonon coupling and superconductivity", "method": {"name": "An attempt at harmonic phonons and their coupling to the electrons by linear response in r²SCAN, without spin–orbit coupling", "program": "dft", "known_error": "In our tests, several metals that have been made had an imaginary phonon in PBEsol, and of the 48 that didn't, three had one in r²SCAN."}, "structure": {"cell": {"a": 3.361, "c": 8.244}, "sites": [["In", "1a", 0, 0, 0], ["Nb", "1b", 0, 0, 0.5], ["S", "2h", "1/3", "2/3", 0.3106]], "relaxed_in": "r²SCAN", "starting_structure": "a calculated one from the Materials Project"}, "values": {"electron_phonon_coupling_lambda": null, "superconducting_temperature_K": null}, "ground_state": {"method": "r²SCAN", "program": "dft", "energy_above_hull_meV_per_atom": 38, "magnetic_order": "none"}, "notes_on_the_results": {"notes": ["No value is given. In r²SCAN it has an imaginary harmonic phonon, of 4.0i meV at q = (0.5, 0, 0.5) in the reciprocal axes of the cell that is given. The crystal may distort, or be held by its atoms' own motion, or the functional may be wrong. A mode this small can also come from too few k-points. In that phonon, In has 99% of the atoms' mean square displacement. That displacement is 99% along c. Of the mean square motion between In and its nearest neighbours (In and S), 17% is along the bonds and the rest across them.", "The remaining notes are on the crystal's structure and ground state.", "The crystal lies 38 meV per atom above another structure of this formula, one from the Materials Project in space group P-6m2 too but with its atoms arranged differently."]}, "run_times": {"this_property": ["r²SCAN single point (4 atoms, 147 k-points): 4 s on 4 vCPUs (AMD EPYC).", "r²SCAN relaxation (4 atoms, 605 k-points, 5 steps): 8 s on 4 vCPUs (AMD EPYC).", "r²SCAN relaxation (4 atoms, 3,200 k-points, 5 steps): 11 s on 16 vCPUs (AMD EPYC).", "r²SCAN DFPT electron–phonon coupling with its ground state, Boltzmann resistivity and Eliashberg equations, stopped early after an imaginary phonon (4 atoms, 256 k-points, 32-point q-mesh): 62 s on 16 vCPUs (AMD EPYC).", "Together these used 20 vCPU-minutes."]}}